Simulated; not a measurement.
{"formula": "CaPd(BO3)2", "space_group": "R-3", "property": "electronic permittivity and Born charges", "method": {"name": "HSE06 perturbation theory, with the ions held, on the structure from r²SCAN", "program": "dft", "known_error": "In our tests of HSE06 on 19 crystals without moments, the electronic permittivity was typically 2% from the measured one, and at worst 35% too low."}, "notes": ["The indices and the reflectance, at normal incidence, hold well below the gap and above the vibrations, and the polarisability is by Clausius and Mossotti's relation. A single permittivity is a mean over directions, and the single index and the reflectance follow from the mean electronic permittivity. The principal indices are listed lowest first, and the birefringence is their spread.", "Tensors have x along a and y in the plane of a and b, and a Born tensor is that of the atom at its site's listed position, with a row for each direction of the field.", "The structure's stability wasn't tested in HSE06.", "The remaining notes are on the crystal's structure and ground state.", "In our tests on compounds of Rh, Ir, Pd, Pt or Au with oxygen or a halogen, the gap in r²SCAN was typically 30 to 50% narrower than HSE06's, which may itself be too wide."], "structure": {"cell": {"a": 4.777, "c": 16.016}, "sites": [["Ca", "3a", 0, 0, 0], ["Pd", "3b", 0, 0, 0.5], ["B", "6c", 0, 0, 0.2341], ["O", "18f", 0.0274, 0.2999, 0.2393]], "relaxed_in": "r²SCAN", "starting_structure": "a calculated one from the Open Quantum Materials Database"}, "values": {"electronic_permittivity": 4.45, "refractive_index": 2.11, "principal_refractive_indices": [1.82, 2.241, 2.241], "birefringence": 0.421, "reflectance_below_the_gap": 0.127, "electronic_polarisability_Å3_per_formula_unit": 13.5, "electronic_permittivity_tensor": [[5.02, 0, 0], [0, 5.02, 0], [0, 0, 3.31]], "born_charges_e": [{"site": "Ca", "mean": 2.74, "tensor": [[2.39, -0.24, 0], [0.24, 2.39, 0], [0, 0, 3.44]]}, {"site": "Pd", "mean": 3.29, "tensor": [[3.82, -0.13, 0], [0.13, 3.82, 0], [0, 0, 2.22]]}, {"site": "B", "mean": 2.5, "tensor": [[3.5, 1.33, 0], [-1.33, 3.5, 0], [0, 0, 0.51]]}, {"site": "O", "mean": -1.84, "tensor": [[-1.41, -0.08, 0.29], [0.68, -2.99, 0.64], [0.25, 0.3, -1.11]]}]}, "ground_state": {"method": "r²SCAN", "program": "dft", "energy_above_hull_meV_per_atom": 20, "magnetic_order": "none"}, "run_times": {"this_property": ["HSE06 single point (10 atoms, 50 k-points): 12 s on 16 vCPUs (Intel Xeon).", "HSE06 DFPT permittivity and Born charges with their ground state (10 atoms, 50 k-points, further k-points of its own for the field's response): 29 s on 16 vCPUs (Intel Xeon).", "Together these used 11 vCPU-minutes."]}}